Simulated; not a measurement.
{"formula": "ScZrIr2Ga4", "space_group": "Amm2", "property": "relaxed structure and formation energy", "method": {"name": "r²SCAN", "program": "dft", "known_error": "On alloys and other crystals with few anions or none in our tests, it missed measured formation enthalpies by 0.05 eV per atom and volumes by 1.5% on average. Its competing phases and elements may have used any of our builds. Put on one zero, their energies agreed within 0.13 meV per atom in nine of ten, but about one magnetic run in fifty ended in another state."}, "notes": ["A learned potential took the relaxation's first steps, and DFT finished it. No distortion of lower symmetry was looked for, except any that an order of spins or orbitals brings, so the crystal may be unstable against one.", "The values with spin–orbit coupling rest on a further run, with no atom moved. All the others leave it out.", "The hull is built from a list of measured and predicted phases of these elements, in the same method. Most of those were relaxed by a learned potential and then loosely by DFT, which in a few left the potential's cell as it was.", "In our tests the cohesive energies of 22 transition metals missed by 0.4 eV per atom on average, and a compound carries its elements' errors in proportion.", "The states at the Fermi level are averaged over about 0.1 eV.", "A label such as Ir1 counts that element's sites, in the structure's order.", "Our list of phases has no other structure of this formula, so none was compared."], "values": {"formation_energy_eV_per_atom": -0.777, "energy_above_hull_meV_per_atom": 30, "cohesive_energy_eV_per_atom": 5.19, "band_gap_eV": 0.0, "states_at_fermi_level_per_eV_per_atom": 0.53, "unenhanced_sommerfeld_coefficient_mJ_per_K2_per_mol_of_atoms": 1.25, "density_g_per_cm3": 9.97, "volume_Å3_per_atom": 16.64, "magnetic_order": "none", "formation_energy_with_spin_orbit_eV_per_atom": -0.773, "band_gap_with_spin_orbit_eV": 0.0, "states_at_fermi_level_with_spin_orbit_per_eV_per_atom": 0.54, "dimensions_of_bonding": 3, "is_polar": true, "nearest_neighbours_Å": {"Ir–Ga": 2.53, "Zr–Ir": 2.78, "Sc–Ir": 2.81}, "neighbours": {"Sc": "3 Ir (1 at 2.81 and 2 at 2.94 Å), 10 Ga (4 at 2.90, 2 at 3.05 and 4 at 3.25 Å) and 2 Zr at 3.64 Å [2 more Ir at 3.44 Å]", "Zr": "5 Ir (1 at 2.78, 2 at 2.96 and 2 at 3.45 Å), 10 Ga (4 at 2.91, 2 at 3.07 and 4 at 3.24 Å) and 2 Sc at 3.64 Å", "Ir1": "6 Ga (2 at 2.53 and 4 at 2.57 Å), 3 Sc (1 at 2.81 and 2 at 2.94 Å) and 2 Zr at 3.45 Å", "Ir2": "6 Ga (2 at 2.53 and 4 at 2.57 Å) and 3 Zr (1 at 2.78 and 2 at 2.96 Å)", "Ga1": "3 Ir (1 at 2.53 and 2 at 2.57 Å), 2 Ga at 2.60 and 2.62 Å, 2 Zr at 2.91 Å and 3 Sc (1 at 3.05 and 2 at 3.25 Å) [2 more Ga at 3.20 Å]", "Ga2": "3 Ir (1 at 2.53 and 2 at 2.57 Å), 2 Ga at 2.61 and 2.62 Å, 2 Sc at 2.90 Å and 3 Zr (1 at 3.07 and 2 at 3.24 Å) [2 more Ga at 3.20 Å]"}, "shortest_distances_of_other_pairs_Å": {"Ir–Ir": 3.98}, "lowest_mixture_of_other_formulas": [{"formula": "ZrIrGa2", "space_group": "I4mm", "share_of_atoms": 0.5, "formation_energy_eV_per_atom": -0.794, "structure_is_by_analogy": true}, {"formula": "Sc6Ir5Ga7", "space_group": "P6_3/mcm", "share_of_atoms": 0.281, "formation_energy_eV_per_atom": -0.943, "structure_is_from": "OQMD"}, {"formula": "Sc2Ir3Ga9", "space_group": "Cmcm", "share_of_atoms": 0.219, "formation_energy_eV_per_atom": -0.663, "structure_is_by_analogy": true}], "energy_above_that_mixture_meV_per_atom": 30}, "structure": {"cell": {"a": 6.498, "b": 4.213, "c": 9.728}, "sites": [["Sc", "2a", 0, 0, 0], ["Zr", "2b", 0.5, 0, 0.1694], ["Ir", "2a", 0, 0, 0.2884], ["Ir", "2b", 0.5, 0, 0.8831], ["Ga", "4c", 0.2002, 0, 0.7166], ["Ga", "4c", 0.2994, 0, 0.4553]], "relaxed_in": "r²SCAN", "before_relaxation": {"source": "a calculated one from the Open Quantum Materials Database", "space_group": "Amm2", "cell": {"a": 6.622, "b": 4.201, "c": 9.8}, "sites": [["Sc", "2a", 0, 0, 0], ["Zr", "2b", 0.5, 0, 0.1641], ["Ir", "2a", 0, 0, 0.2893], ["Ir", "2b", 0.5, 0, 0.8767], ["Ga", "4c", 0.2002, 0, 0.7139], ["Ga", "4c", 0.2996, 0, 0.4528]]}}, "notes_on_the_results": {"notes": ["The formation energy is relative to hcp Sc (ferromagnetic in r²SCAN, unlike the real metal; the moments lower that metal by about 40 meV per Sc atom), ω-Zr (lower in r²SCAN than its usual form), fcc Ir and α-Ga.", "No lower state came from starting with parallel or opposed spins."]}, "run_times": {"relaxation_and_ground_state": ["The learned potential PET-MAD, first guess at the structure, which DFT may not use (8 atoms): 10 s on 4 vCPUs (AMD EPYC).", "r²SCAN single point, 9 runs (8 atoms): from 10 s (240 k-points, light settings) to 33 s (750 k-points) on 4 vCPUs (AMD EPYC), summing to 2.7 min.", "r²SCAN single point, 4 runs (16 atoms, spin-polarised, light settings): from 18 s (120 k-points) to 27 s (144 k-points) on 16 vCPUs (AMD EPYC), summing to 86 s.", "r²SCAN relaxation (8 atoms, 288 k-points, 6 steps): 16 s on 16 vCPUs (AMD EPYC).", "r²SCAN single point with band energies (8 atoms, 320 k-points, bands at 286 k-points): 19 s on 16 vCPUs (AMD EPYC).", "r²SCAN single point with density of states (8 atoms, 162 k-points, 1,296-point k-mesh for the density of states): 14 s on 16 vCPUs (AMD EPYC).", "r²SCAN+SOC single point with density of states (8 atoms, 162 k-points, 1,296-point k-mesh for the density of states): 35 s on 16 vCPUs (AMD EPYC).", "Together these used 57 vCPU-minutes."]}}